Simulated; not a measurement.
{"formula": "Ti2PtCu", "space_group": "P2_1/m", "property": "orbital make-up of the electronic states", "method": {"name": "r²SCAN, with Löwdin's projections of the states", "program": "our DFT code", "known_error": "In our tests on 61 crystals, our DFT code and VASP agreed within 0.05 eV on a centre and 1 point on a share nine times in ten, but another choice of orbitals often changes a share by 10 to 60% of itself, and typically moves a centre by 0.1 eV, or by 0.3 for an early metal's d and 0.7 for a metal's p."}, "notes": ["Our DFT code projects the states on free atoms' orbitals, made orthogonal by Löwdin's method, and our own script averages over energy, so counts and shares are approximate.", "A shell's centre is the mean energy of the middle 80% of its filled states, over all its element's atoms, and its marks are the means around their 10% and 90% points. Its count includes its share of the bonds, so a formally empty shell has one too.", "Energies are from the Fermi level, and states are counted down to −12 eV, or −17 for Ti 3d. A shell may have gaps between its marks, so its centre is a mean and needn't be a level. Weight in a distant band can pull a mark far out, and the centre too.", "Densities of states are of both spins, and are converged to about 5%, except beside narrow peaks and in dips. Those at the Fermi level are averaged over about 0.1 eV, so beside a steep edge they take in its tail.", "The rest of the states lies in shells that aren't named, such as most elements' outer s, or in no orbital, as between the atoms. Most metals' empty p shells aren't projected on, so their neighbours' counts and shares take in part of that weight.", "These states are calculated without spin–orbit coupling, which would split Pt 5d.", "The remaining notes are on the crystal's structure and ground state.", "r²SCAN can give a metal moments that are too large, or that the real one lacks, and can choose the wrong order."], "values": {"filled_shells": {"Ti 3d": {"electrons_per_atom": 2.9, "centre_eV": -1.93, "lower_mark_eV": -5.0, "upper_mark_eV": -0.3}, "Pt 5d": {"electrons_per_atom": 8.9, "centre_eV": -4.28, "lower_mark_eV": -5.3, "upper_mark_eV": -2.5}, "Cu 3d": {"electrons_per_atom": 9.6, "centre_eV": -3.45, "lower_mark_eV": -4.8, "upper_mark_eV": -2.6}}, "states_at_the_fermi_level_per_eV_per_atom": 0.54, "mean_states_per_eV_per_atom_in_ranges_from_the_fermi_level": {"−1.5 to 0 eV": 0.8, "−0.3 to 0 eV": 0.75, "0 to 0.3 eV": 0.6, "0 to 1.5 eV": 0.98}, "shares_at_the_fermi_level_percent": {"Ti 3d": 65, "Pt 5d": 12, "Cu 3d": 5, "the rest": 18}, "states_at_the_fermi_level_per_eV_per_atom_of_its_element": {"Ti 3d": 0.7, "Pt 5d": 0.25, "Cu 3d": 0.11}}, "structure": {"cell": {"a": 4.841, "b": 4.485, "c": 5.466, "beta": 92.89}, "sites": [["Ti", "2e", 0.187, 0.25, 0.4814], ["Ti", "2e", 0.2015, 0.25, 0.9771], ["Pt", "2e", 0.679, 0.25, 0.7564], ["Cu", "2e", 0.6665, 0.25, 0.2554]], "relaxed_in": "r²SCAN", "starting_structure": "a calculated one from the Alexandria database"}, "ground_state": {"method": "r²SCAN", "program": "our DFT code", "energy_above_hull_meV_per_atom": 37, "magnetic_order": "antiferromagnetic"}, "notes_on_the_results": {"notes": ["Within 1.5 eV of the Fermi level the density of states, per eV and atom and averaged over about 0.1 eV, is highest (1.27) at +0.95 eV. Within 1.5 eV of the Fermi level it is lowest (0.52) at the lower end of that range."]}, "run_times": {"this_property": ["Our DFT code, r²SCAN single point with density of states (16 atoms, 200 k-points, 1,350-point k-mesh for the density of states, spin-polarised): 1.7 min on 16 vCPUs (AMD EPYC)."]}}